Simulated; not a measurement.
{"fragment": "SiH3SiH2", "formula": "Si2H5", "covered_by": "CH2CHCH2*, 2 in the cell, or 1.7 a nm²", "face": "NiSi(111)", "about": "Part of a network of reactions for the thermal atomic layer deposition of NiSi on itself. The slab was cut from the crystal at rev-vdW-DF2's lattice (a = 5.156, b = 3.364, c = 5.600 Å), and is 8.2 Å thick, with its lowest 57% of atoms held and Ni and Si outermost. In rev-vdW-DF2 it had the lowest surface energy, by only 1 to 3%, of 39 endings of 9 low-index faces that aren't polar, each in its smallest cell, at chemical potentials midway between those of the film's equilibria with its two neighbouring solids. In rev-vdW-DF2's tests of this slab with Cl, CO and an adatom, a finer k-mesh than the energies' moved an energy of adsorption by up to 0.01 eV (0.8%), a wider cell (where the site was the same) by 0.009 eV (0.7%), and more held layers by 0.03 eV (2.3%), where the percentages are of those energies' mean size.", "method": "Plane-wave PAW DFT in our DFT code. rev-vdW-DF2 made the structures and vibrations, from starts that learned potentials proposed, and r²SCAN+rVV10, optB88-vdW and RPBE are single points on those structures. optB88-vdW is close kin to rev-vdW-DF2, so their agreement shows little. RPBE has no dispersion, so it binds large fragments too weakly, to the slab and to each other. A star marks what is adsorbed. Energies are electronic, with no zero-point energy unless they say so. PET-MAD ran with D3 dispersion. The slab is Ni42Si48, with its lowest 51 atoms held, in a cell of 1.16 nm² by 27.5 Å, with a dipole correction. Its k-mesh is 2×2 shifted for structures and 3×3 shifted for energies, which are extrapolated from a Gaussian smearing of 0.2 eV. Each energy had a search for lower electronic states. rev-vdW-DF2's also tested for a magnet, and the other methods have spin only where it found one. In a bond or a structure the slab's atoms are marked (s) and the layer's (l), and z is from the slab's highest atom under the layer alone. Atoms count as bonded within 1.22 times the sum of their covalent radii plus 0.1 Å, and hollows of different stacking aren't told apart. Wavenumbers are with the slab held still, so by the reduced mass the stretch of a bond to one of its atoms is too low, by up to about half where that atom is much the lighter. The layer is held still too, so the stretch of a heavy atom's bond to one of its light atoms can be several times too low. The layer's copies are spectators, and whatever the equation names is added to them. Every structure has that same count, which stay whole on the slab but are arranged anew, and its energy is taken against the layer alone, as its own search arranged it, which needn't be the lowest way. What is added can squeeze the spectators into the rest of a small cell, which can cost more than on a wide face at this coverage. Only a metal atom that is added, bare or in a complex, may bond to spectators, and not if one of its ligands is their like. Any other bond to one counts as another species, and so as another step. Whether such a layer would form, or last at a process's temperature, isn't tested here.", "the_layer_alone_in_rev-vdW-DF2": {"copies_by_their_bonds": {"C to 1 Si (×3)": 2}}, "known_errors": ["Against 9 binding energies of H, O and small molecules on Ru, Rh and Ir, derived from measurements, the mean absolute error was 0.33 eV (29% of the mean size) in rev-vdW-DF2, 0.49 (43%) in r²SCAN+rVV10, 0.33 (29%) in optB88-vdW and 0.29 (25%) in RPBE. In rev-vdW-DF2, all of them were too strong. RPBE's error is mostly that of NH₃ and two alkanes, which it binds too weakly or not at all. In rev-vdW-DF2, 7 differences between them of over 0.2 eV (0.61 on average) were 25% off, and 100% had the right sign. So rev-vdW-DF2 missed our pass mark (0.2 eV and 25%, with differences under 50% off and 85% right in sign). Trends between faces are barely tested. No measured case had a halogen, a precursor or a large ligand, or was on Mo or a compound.", "That check is of clean faces. Among spectators only two values were checked, water's binding among O on Ru and CO's barrier to burning among O on Rh (with 0.44 of a layer, against the measured 0.5), and the mean absolute error was 0.18 eV (20% of the mean size) in rev-vdW-DF2, 0.33 (37%) in r²SCAN+rVV10, 0.18 (21%) in optB88-vdW and 0.27 (30%) in RPBE. These are too few for a pass.", "A lower arrangement may exist. A fragment that is no step's reactant has seldom had such a start.", "Of 161 random states and tops on covered faces, a search twice as long from another seed found one lower by over 0.1 eV for 29 (18%), by 1.12 eV at most, and only a higher one for 25. It found one for 1 of the 2 that had none.", "In 14 random cases with no spin in the narrower cells, VASP's r²SCAN+rVV10 gave the saddles' heights over their two ends within 0.008 eV of this program's on average (1.0% of their mean size), and 0.04 eV at worst."], "search": "The learned potential PET-MAD relaxed 62 starts, and then 32 changes to the lowest. Some were set aside, as it broke up (2 starts); one of the slab's atoms left its site (1 start). Another learned potential relaxed the lowest again. DFT relaxed 5 of the proposed structures.", "reaction": "2 SiH4(g) → SiH3SiH2* + 1.5 H2(g)", "its_energy_eV": {"covered": {"rev-vdW-DF2": -0.98, "r²SCAN+rVV10": -1.12, "optB88-vdW": -0.93, "RPBE": -0.27, "range": "0.85 eV, 103% of their mean size (0.19 eV without RPBE)", "signs": "agree"}, "clean": {"rev-vdW-DF2": -0.99, "r²SCAN+rVV10": -1.07, "optB88-vdW": -1.01, "RPBE": -0.38}}, "rise_from_the_clean_face_eV": {"rev-vdW-DF2": 0.01, "r²SCAN+rVV10": -0.05, "optB88-vdW": 0.08, "RPBE": 0.11, "range": "0.16 eV, of values near zero (0.13 eV without RPBE)", "signs": "differ"}, "in_rev-vdW-DF2": {"bonded": "Si to 1 Ni and 1 Si; H to 1 Ni", "bonded_on_the_clean_face": "Si to 1 Si", "bonds_to_the_slab_Å": {"Si1–Si(s)": [2.31], "Si1–Ni(s)": [2.54], "H2–Ni(s)": [1.68]}, "own_bonds_Å": {"Si1–H2": 1.61, "Si1–H3": 1.5, "Si1–Si4": 2.36, "Si4–H5": 1.49, "Si4–H6": 1.5, "Si4–H7": 1.5}, "bader_charge_e": -0.1, "bader_charges_e": {"Si1": 1.02, "H2": -0.54, "H3": -0.63, "Si4": 1.99, "H5": -0.65, "H6": -0.65, "H7": -0.65}, "work_function_eV": {"the_layer_alone": 4.2, "with_it": 4.12}, "wavenumbers_cm-1": "52 61 112 126 165 268 396 438 478 504 642 701 840 897 911 1198 1528 2097 2127 2142 2153", "to_the_nearest_spectators_Å": ["H2–H(l) 2.34", "H7–H(l) 2.84"], "structure_Å": "Si1 0.00 0.00 2.02; H2 0.50 -1.45 1.52; H3 1.16 0.38 2.89; Si4 -1.92 -0.53 3.27; H5 -2.98 0.52 3.15; H6 -1.53 -0.63 4.71; H7 -2.49 -1.84 2.84; Ni(s) 0.52 -1.23 -0.15; Si(s) 0.01 1.08 -0.03; H(l) 2.22 -2.84 2.26; H(l) -2.74 -4.54 1.98"}, "run_times": ["a search for a fragment's layers with the learned potential PET-MAD (154 atoms): 4,420 s on 16 vCPUs (AMD EPYC).", "anneals by molecular dynamics, and relaxations with a learned potential, and not DFT (106 atoms): 54 s on one shared H100.", "relaxations with a learned potential, and not DFT, 2 runs (106 to 113 atoms): 1 to 2 s each on one shared H100.", "rev-vdW-DF2 relaxation of a slab in our DFT code, 7 runs (106 to 113 atoms): 80 to 339 s each on 16 vCPUs (AMD EPYC, Intel Xeon).", "rev-vdW-DF2 single point on a slab in our DFT code, with a search for lower electronic states, 3 runs (106 to 113 atoms): 76 to 421 s each on 16 vCPUs (AMD EPYC, Intel Xeon).", "a search for a fragment's poses with the learned potential PET-MAD (97 atoms): 269 s on 16 vCPUs (AMD EPYC).", "a search for a fragment's poses among spectators with the learned potential PET-MAD (113 atoms): 428 s on 16 vCPUs (Intel Xeon).", "r²SCAN+rVV10 single point on a slab in our DFT code, with a search for lower electronic states, 2 runs (106 to 113 atoms): 193 to 367 s each on 16 vCPUs (AMD EPYC, Intel Xeon).", "optB88-vdW single point on a slab in our DFT code, with a search for lower electronic states, 2 runs (106 to 113 atoms): 52 to 56 s each on 16 vCPUs (AMD EPYC).", "RPBE single point on a slab in our DFT code, with a search for lower electronic states, 2 runs (106 to 113 atoms): 65 to 72 s each on 16 vCPUs (AMD EPYC, Intel Xeon).", "rev-vdW-DF2 force constants of an adsorbate by finite differences in our DFT code, 2 runs (113 atoms): 471 to 763 s each on 16 vCPUs (Intel Xeon)."]}